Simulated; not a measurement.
{"step": "cymene* + O* → cyclo[C(CH(CH3)2)CHCHC(CH2)CHCH]* + OH*", "abbreviations": {"cymene": "p-cymene, C10H14"}, "face": "Ru(0001)", "about": "Part of a network of reactions for the thermal atomic layer deposition of Ru on itself. The slab was cut from the crystal at rev-vdW-DF2's lattice (a = 2.711, c = 4.276 Å), and is 6.4 Å thick, with its lowest 50% of atoms held. In rev-vdW-DF2's tests of this slab with Cl, CO and an adatom, a finer k-mesh than the energies' moved an energy of adsorption by up to 0.01 eV (0.5%), a wider cell (where the site was the same) by 0.01 eV (0.6%), and more held layers by 0.07 eV (3.3%), where the percentages are of those energies' mean size.", "method": "Plane-wave PAW DFT in our DFT code. rev-vdW-DF2 made the structures and vibrations, from starts that learned potentials proposed, and r²SCAN+rVV10, optB88-vdW and RPBE are single points on those structures. optB88-vdW is close kin to rev-vdW-DF2, so their agreement shows little, and RPBE has no dispersion, so it binds large fragments too weakly. A star marks what is adsorbed. Each fragment is alone in its cell on a clean face, where a film that grows is crowded and rough. Energies are electronic, with no zero-point energy unless they say so. The slab is Ru100, with its lowest 50 atoms held, in a cell of 1.59 nm² by 25 Å, with a dipole correction. Its k-mesh is 2×2 shifted for structures and 3×3 shifted for energies, which are extrapolated from a Gaussian smearing of 0.2 eV. Each energy had a search for lower electronic states. rev-vdW-DF2's also tested for a magnet, and the other methods have spin only where it found one. Wavenumbers are with the slab held still, so by the reduced mass the stretch of a bond to one of its atoms is too low, by up to about half where that atom is much the lighter. Reactants and products are each at their lowest found, and apart, from runs that aren't among those timed here. Atoms count as bonded within 1.22 times the sum of their covalent radii plus 0.1 Å, and hollows of different stacking aren't told apart.", "search": "The learned potential PET-MAD began 18 scans and 40 guesses with the bonds half made, and refined the lowest, which it also tried at 24 other places. Another learned potential climbed from 32 copies of the lowest tops. DFT tried 4 of the lowest paths, and a lower one may exist. Moves between sites and conformers are taken to be faster than the step. One calculator jumped between all these structures, which is the likely cause of any warning on its trajectory's energy.", "known_errors": ["Against 15 barriers of small molecules on Ru, Rh, Ir and NiAl, derived from measurements (three are those of functionals that match molecular beams, one of them RPBE), the mean absolute error was 0.41 eV (46% of the mean size) in rev-vdW-DF2, 0.50 (55%) in r²SCAN+rVV10, 0.35 (39%) in optB88-vdW and 0.16 (18%) in RPBE. On average rev-vdW-DF2 put the 7 from the gas 0.56 eV (77%) too low, the 5 splittings on the surface 0.29 eV (31%) too low and the 3 recombinations 0.28 eV (22%) too high. In rev-vdW-DF2, 29 differences between them of over 0.2 eV (0.87 on average) were 58% off, and 86% had the right sign. So rev-vdW-DF2 missed our pass mark (0.2 eV and 25%, with differences under 50% off and 85% right in sign). RPBE met it. Trends between faces are barely tested. No measured case had a halogen, a precursor or a large ligand, or was on Mo or a silicide.", "A random 162 steps were searched again on PET-MAD alone, about three times as hard and from another seed. In rev-vdW-DF2 its top was over 0.1 eV lower (about 14% of a typical barrier) in 24, and that much higher in 11. Only 10 of the lower ones were converged saddles that lead to the products, and those were at most 0.5 eV lower.", "As a test of the program alone, VASP made r²SCAN+rVV10 single points on the same structures for 1099 steps of smaller fragments without spin. Its barriers differed from our DFT code's by a mean 0.004 eV (0.6% of their mean size), and by at most 0.03."], "outcome": "The top is a saddle that was converged on DFT's forces, with a negative curvature along its mode. DFT relaxations from its two sides gave the structures before and after it. Those could stop at 0.05 eV/Å, so either may be a shelf and no true minimum.", "top_above_the_reactants_eV": {"rev-vdW-DF2": 1.27, "r²SCAN+rVV10": 1.41, "optB88-vdW": 1.34, "RPBE": 1.26, "range": "0.15 eV, 11% of their mean size (0.14 eV without RPBE)"}, "reaction_energy_eV": {"rev-vdW-DF2": 0.15, "r²SCAN+rVV10": 0.18, "optB88-vdW": 0.18, "RPBE": 0.16, "range": "0.03 eV, 18% of their mean size (0.03 eV without RPBE)", "signs": "agree"}, "rates": {"about": "By transition-state theory, at kT/h over the highest in free energy of the top and the two sides, with no tunnelling, diffusion or count of equivalent paths. Where two fragments meet, a constant is per site, and is to be multiplied by both coverages. The adsorbate's atoms vibrate harmonically on a rigid slab, with imaginary modes and those under 50 cm⁻¹ raised to that, which understates the entropy of what is loosely bound.", "°C": [200, 300, 400], "forward": {"rev-vdW-DF2_zero_point_change_to_the_top_eV": -0.17, "rev-vdW-DF2_prefactor_over_the_top_at_300_°C_per_s": "1.0e+13", "log10_rate_constant_per_s": {"rev-vdW-DF2": [1.2, 3.3, 4.8], "r²SCAN+rVV10": [-0.3, 2.1, 3.8], "optB88-vdW": [0.5, 2.7, 4.3], "RPBE": [1.3, 3.4, 4.9], "range": [1.6, 1.3, 1.1], "range_without_RPBE": [1.5, 1.2, 1.0]}}, "backward": {"rev-vdW-DF2_zero_point_change_to_the_top_eV": -0.15, "rev-vdW-DF2_prefactor_over_the_top_at_300_°C_per_s": "7.5e+12", "log10_rate_constant_per_s": {"rev-vdW-DF2": [2.5, 4.4, 5.6], "r²SCAN+rVV10": [1.3, 3.3, 4.8], "optB88-vdW": [2.1, 4.0, 5.3], "RPBE": [2.7, 4.5, 5.8], "range": [1.4, 1.2, 1.0], "range_without_RPBE": [1.2, 1.1, 0.8]}}}, "in_rev-vdW-DF2": {"apart": {"cymene*": "C to 1 Ru (×5); H to 1 Ru", "O*": "O to 3 Ru", "cyclo[C(CH(CH3)2)CHCHC(CH2)CHCH]*": "C to 1 Ru (×5)", "OH*": "O to 3 Ru"}, "along_the_path": {"before": {"eV_against_the_top_on_the_structures_mesh": -0.84, "parting_C1–H3_Å": 1.14, "forming_H3–O25_Å": 2.81, "bonded": "C to 1 Ru (×5); O to 3 Ru"}, "top": {"eV_against_the_top_on_the_structures_mesh": 0.0, "parting_C1–H3_Å": 1.46, "forming_H3–O25_Å": 1.39, "bonded": "C to 1 Ru (×7); H to 1 Ru; O to 2 Ru"}, "after": {"eV_against_the_top_on_the_structures_mesh": -1.04, "parting_C1–H3_Å": 3.42, "forming_H3–O25_Å": 0.97, "bonded": "C to 1 Ru (×6); O to 3 Ru"}}, "at_the_top": {"bonds_to_the_slab_Å": {"C1–Ru(s)": [2.31], "H3–Ru(s)": [1.95], "C5–Ru(s)": [2.54], "C6–Ru(s)": [2.13], "C8–Ru(s)": [2.47], "C10–Ru(s)": [2.16], "C21–Ru(s)": [2.54], "C23–Ru(s)": [2.15], "O25–Ru(s)": [2.03, 2.03]}, "own_bonds_Å": {"C1–C5": 1.47, "C5–C6": 1.45, "C6–C8": 1.45, "C8–C10": 1.46, "C10–C11": 1.53, "C11–C13": 1.54, "C11–C17": 1.52, "C10–C21": 1.45, "C5–C23": 1.46, "C21–C23": 1.45}, "bader_charge_e": -1.08, "bader_charges_e": {"C1": -0.2, "C5": -0.06, "C6": -0.12, "C8": -0.14, "C10": -0.09, "C11": 0.08, "C13": 0.02, "C17": 0.02, "C21": -0.12, "C23": -0.12, "O25": -0.91}, "work_function_eV": {"clean": 5.29, "with_it": 4.36}, "d_band_centre_of_the_bonded_atoms_when_clean_eV": -1.46, "largest_move_of_a_slab_atom_Å": 0.09, "wavenumbers_cm-1": "1428i 49 69 72 113 125 167 188 197 214 243 294 306 313 330 341 367 420 447 489 507 516 559 570 614 650 682 739 761 766 828 846 866 869 891 916 934 957 990 1015 1070 1092 1107 1128 1148 1165 1220 1262 1279 1292 1299 1318 1336 1354 1363 1369 1382 1405 1420 1426 1443 1446 2729 2849 2936 2937 2954 2967 2986 3001 3014 3016 3025 3039 3041", "structure_Å": "C1 0.00 0.00 2.41; H2 -0.73 -0.63 2.93; H3 -1.08 0.62 1.65; H4 0.17 0.95 2.94; C5 1.26 -0.71 2.12; C6 2.52 0.01 2.13; H7 2.54 1.02 2.55; C8 3.77 -0.73 2.05; H9 4.67 -0.17 2.34; C10 3.84 -2.17 2.20; C11 4.95 -2.69 3.11; H12 5.90 -2.22 2.76; C13 4.69 -2.22 4.55; H14 4.59 -1.12 4.61; H15 3.76 -2.66 4.94; H16 5.51 -2.51 5.22; C17 5.15 -4.20 3.12; H18 5.47 -4.60 2.12; H19 5.97 -4.48 3.80; H20 4.25 -4.76 3.41; C21 2.57 -2.86 2.12; H22 2.54 -3.92 2.41; C23 1.30 -2.16 2.14; H24 0.44 -2.69 2.56; O25 -2.27 1.31 1.55; Ru(s) -0.07 0.04 0.09; Ru(s) 2.66 0.09 0.00; Ru(s) 4.02 -2.32 0.06; Ru(s) 1.26 -2.34 0.01; Ru(s) -2.82 0.06 0.05; Ru(s) -1.46 2.42 0.05"}}, "notes": ["Whatever has over nine atoms other than H is in a wider cell than the rest. Each energy is taken against its own cell's clean slab."], "run_times": ["a search for a fragment's poses with the learned potential PET-MAD (124 atoms): 401 s on 16 vCPUs (AMD EPYC).", "a search for a step's saddles with the learned potential PET-MAD (125 atoms): 2,695 s on 16 vCPUs (AMD EPYC).", "rev-vdW-DF2 search for a saddle and its ends in our DFT code, with the learned potential PET-MAD choosing the steps, 2 runs (125 atoms): 1,589 to 2,463 s each on 16 vCPUs (AMD EPYC).", "rev-vdW-DF2 relaxation of a slab in our DFT code (100 atoms): 82 s on 16 vCPUs (AMD EPYC).", "rev-vdW-DF2 single point on a slab in our DFT code, with a search for lower electronic states, 3 runs (100 to 125 atoms): 47 to 1,000 s each on 16 vCPUs (AMD EPYC).", "r²SCAN+rVV10 single point on a slab in our DFT code, with a search for lower electronic states, 2 runs (100 to 125 atoms): 266 to 487 s each on 16 vCPUs (AMD EPYC).", "optB88-vdW single point on a slab in our DFT code, with a search for lower electronic states, 2 runs (100 to 125 atoms): 78 to 158 s each on 16 vCPUs (AMD EPYC).", "RPBE single point on a slab in our DFT code, with a search for lower electronic states, 2 runs (100 to 125 atoms): 54 to 115 s each on 16 vCPUs (AMD EPYC).", "searches for saddles and their ends with a learned potential, and not DFT (125 atoms): 7 s on one shared H100.", "rev-vdW-DF2 force constants of an adsorbate by finite differences in our DFT code, 5 runs (125 atoms): 1,237 to 1,512 s each on 16 vCPUs (AMD EPYC)."]}